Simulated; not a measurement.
{"series": "Guests put into the same voids of amorphous Ta₄N, in which only the guest changes", "guest": "K", "host": "amorphous Ta₄N", "what": "One extra K atom, put in turn into each cell's roomiest void and the roomiest that lies 4.5 Å or more from that, and the lowest way that was found out of the place in which it comes to rest. That can be the site of a host atom, which it has pushed away. These are single hops, often uphill or with neighbours moving too, and not a path across the film.", "method": "Plane-wave PAW DFT in our DFT code, in neutral cells at the host's own lattice, with a Gaussian smearing of 0.1 eV and no vibrational terms. r²SCAN relaxed the atoms to about 0.025 eV/Å, and ran climbing-image elastic bands to 0.06, at the one k-point (¼, ¼, ¼) and without the program's default test that a top has only one unstable direction. Its energies are single points with a search for lower electronic states, on a shifted 2×2×2 mesh, with a smooth cutoff centred on 510 eV, and are extrapolated to no smearing. PBEsol and RPBE have the same structures, scaled to the host's volume in that functional, with no relaxation or search of their own, so a very low barrier can come out negative. They start from r²SCAN's state, or for a foreign guest from V to Ni afresh, with a moment on it.", "search": "The learned potential PET-MAD-S 1.6 let the guest fall, up to six times, to any lower state that it found within 2 Å or behind a barrier under 0.3 eV. It then pulled it in up to 16 directions until it rested in a well 2 Å or more away, and relaxed up to six of those paths. r²SCAN ran up to four of the lowest. From r²SCAN's start, another learned potential then made bands to up to 32 points around the guest, and r²SCAN ran up to three of the lowest. Where r²SCAN met a lower start, both searches proposed again from there, for up to six rounds in all. r²SCAN's lowest band from the last start that moves the guest 1.8 Å or more is given, with any that ends in a well preferred. In 1 of the voids a like guest's result pointed to a much lower path or site, so its path, or its whole structure with this guest in its place, was tried too, with more rounds from any lower start. ", "definitions": "The solution energy is the cell's with the guest, less the host's and that of an atom of the guest's element. Where the host relaxed to a lower state once the guest was taken out, that state is the reference (host_settled_by_eV). The barrier is the path's top over its start, and the top over the element is the sum of those two. Any settling of the glass along the path counts in its top and end. An element's reference is its crystal, relaxed in each functional: body-centred cubic K. A rate is (kT/h) exp(−barrier/kT), with that prefactor assumed, for a guest that is already at the start. It ignores the hop back, and so is no rate of diffusion. Neighbours lie within 0.45 Å of the sum of the two covalent radii. Charges and volumes are Bader's, and are null where the program warned of unstable basins at or beside the guest, and for Be, whose charges proved erratic. Moments are Hirshfeld's, and in a host that is otherwise no magnet a small one on the cell alone may be an artefact. atoms_near lists those within 3.6 Å of the guest, by their x, y and z from it in Å. band is at the one k-point, and gives each image's distance of the guest from its start in Å, and its energy in eV. Of the other bands, an unfinished one was usually stopped as too high, so its top is no saddle, and one to no well ends under 0.05 eV below its top. band's_warnings are the program's own codes. estimated_change_at_a_relaxed_volume_eV comes from the pressures and the bulk modulus, and isn't included in any value.", "lab_check": "This missed its check. It rests on three loose measurements of Cu's activation energy, with a mark of 25% on average. The last probably includes the energy of solution, and our mean top over the element is 58% under it. We found no value that we could use for amorphous Ta–N, Ta–Si–N, Ti–Si–N, W–N or a carbide. In 32 scored cases in metallic glasses the same barrier was on average 53% off, and too low in all. So these single hops' barriers and rates shouldn't be taken for those of long-range diffusion. No solution energy was checked.", "known_errors": "Sites differ, so in nitrides and carbides a case's mean solution energy has a standard error of about 0.24 eV (34% of its typical size), and its mean barrier one of 0.23 eV (18%). In other hosts those are 0.16 eV (26%) and 0.18 eV (16%). A missed path leaves a barrier too high, and a missed site leaves a solution energy too high and usually its barrier too low. A settling of the glass that no run exposed counts as binding, and leaves a solution energy too low. The later rounds of the search lowered the first round's top by over 0.1 eV in 161 of 791 voids. In 5% of hops the motion across the top is chiefly the host's, so the barrier of the guest's own step may differ. In 15 cases, a search twice as hard from another seed moved 90 solution energies by a mean of 0.24 eV (31% of their mean size): 22 down and 14 up by over 0.1 eV, and at worst by 2.0. It moved 88 barriers by a mean of 0.29 eV (22% of their mean size): 22 down and 24 up by over 0.1 eV, and at worst by 2.5. It moved those 15 cases' mean barriers by a mean of 0.16 eV (12% of their mean size). Going from the one k-point to the mesh moved 1309 barriers of voids and vacancies by a mean of 0.05 eV (5% of their mean size), and a 3×3×3 mesh then moved 16 voids' barriers by a mean of 0.02 eV (1% of their mean size). VASP's r²SCAN, on the same structures, differed from 23 barriers by a mean of 0.005 eV (0.5% of their mean size). The test of a top's order left 13 voids' barriers unchanged, 12 of them in metallic glasses. Three more, in trial cells of nitrides, gave no comparison, as the repeat found a lower start. No larger cell was tried.", "the_host": {"cells": "3 periodic cells with no surface, chosen from four or five for a low energy and no strong Bragg peak, though so small a cell can be partly ordered or demixed. Learned potentials quenched them from the melt (NEP89, under 1 GPa, at about 200 K/ps; PET-MAD-S 1.6 at about 300 K/ps), with springs to keep hot anions from pairing. The learned PET-MAD-S 1.6 annealed each briefly and kept whichever of 650 or more local disturbances, swaps of unlike atoms among them, lowered it, and r²SCAN relaxed it to about zero stress. Such a glass can still settle further, and a deposited film can be more porous, less pure or crystalline.", "atoms_in_a_cell": {"N": 20, "Ta": 80}, "in_r²SCAN_without_spin": {"density_g_cm3": 15.5, "one_cell's_rough_bulk_modulus_GPa": 220, "states_at_the_Fermi_level_per_eV_and_atom": 0.56, "mean_Bader_charges_e": {"N": -1.79, "Ta": 0.45}}}, "over_the_voids": {"solution_energy_eV": {"count": 6, "mean": {"r²SCAN": 4.57, "PBEsol": 4.5, "RPBE": 4.84}, "r²SCAN's_range": [3.48, 5.8], "r²SCAN's_standard_error": 0.35, "methods'_agreement_beyond_0.05_eV": {"on_each_member's_sign": {"agree": 6, "disagree": 0}, "on_each_pair's_order": {"agree": 14, "disagree": 1}}}, "barrier_eV": {"count": 5, "mean": {"r²SCAN": 1.69, "PBEsol": 1.64, "RPBE": 1.54}, "r²SCAN's_range": [3.08], "r²SCAN's_standard_error": 0.39, "methods'_agreement_beyond_0.05_eV": {"on_each_member's_sign": {"agree": 5, "disagree": 0}, "on_each_pair's_order": {"agree": 9, "disagree": 0, "too_close_to_tell": 1}}}, "top_over_the_element_eV": {"count": 5, "mean": {"r²SCAN": 6.48, "PBEsol": 6.34, "RPBE": 6.61}, "r²SCAN's_range": [5.79, 7.12], "r²SCAN's_standard_error": 0.28, "methods'_agreement_beyond_0.05_eV": {"on_each_member's_sign": {"agree": 5, "disagree": 0}, "on_each_pair's_order": {"agree": 9, "disagree": 1}}}}, "voids": [{"cell": 1, "solution_energy_eV": {"r²SCAN": 4.02, "PBEsol": 4.08, "RPBE": 4.35}, "barrier_eV": {"r²SCAN": 1.77, "PBEsol": 1.59, "RPBE": 1.57}, "top_over_the_element_eV": {"r²SCAN": 5.79, "PBEsol": 5.67, "RPBE": 5.92}, "end_over_start_eV": {"r²SCAN": 0.83, "PBEsol": 0.67, "RPBE": 0.61}, "log10_of_the_hop's_rate_per_s": {"100 °C": {"r²SCAN": -11.0, "PBEsol": -8.6, "RPBE": -8.3, "spread": 2.7}, "400 °C": {"r²SCAN": -0.1, "PBEsol": 1.2, "RPBE": 1.4, "spread": 1.5}}, "in_r²SCAN": {"start's_distance_from_the_void_Å": 0.6, "at_the_start": {"neighbours": {"N": {"count": 4, "shortest_Å": 2.55, "mean_Å": 2.72}, "Ta": {"count": 14, "shortest_Å": 2.68, "mean_Å": 3.26}}, "charge_e": 0.46, "volume_Å³": 13.0, "moment_μB": 0.0, "atoms_near": "N -2.15 1.07 0.86; N 0.84 -0.05 -2.41; N 0.92 0.86 2.34; Ta -1.19 -2.35 0.53; Ta -1.28 2.37 -0.59; Ta 1.49 2.32 0.46; Ta 2.55 -0.40 -1.29; Ta 1.19 -1.26 2.41; Ta -1.19 0.14 -2.80; N -0.91 -1.67 2.50; Ta -1.32 0.43 2.83; Ta -3.21 0.18 -0.71; Ta 1.64 -2.86 -0.09; Ta 0.52 -2.18 -2.53; Ta 1.14 2.11 -2.44"}, "host_atoms_displaced_over_1_Å_at_the_start": {"N": 1}, "rise_in_the_cell's_pressure_on_insertion_GPa": 3.16, "estimated_change_at_a_relaxed_volume_eV": {"solution_energy": -0.22, "barrier": -0.06}, "at_the_top": {"neighbours": {"N": {"count": 3, "shortest_Å": 2.54, "mean_Å": 2.61}, "Ta": {"count": 13, "shortest_Å": 2.71, "mean_Å": 3.32}}, "charge_e": 0.53, "volume_Å³": 14.1, "moment_μB": 0.0, "atoms_near": "N 0.18 -2.05 1.50; N -2.33 1.11 -0.30; N 2.32 0.61 1.24; Ta -0.15 -2.65 -0.52; Ta -0.87 2.09 -1.64; Ta 2.21 1.85 -0.59; Ta 2.25 -1.47 1.35; Ta -2.46 -0.37 -1.77; Ta -0.70 0.49 2.94; Ta -1.73 2.45 1.13; Ta 1.33 2.61 1.82; Ta -1.93 -2.26 1.81"}, "moving_most_across_the_top": "Ta, 3.1 Å from the guest", "at_the_end": {"neighbours": {"N": {"count": 3, "shortest_Å": 2.42, "mean_Å": 2.54}, "Ta": {"count": 13, "shortest_Å": 2.81, "mean_Å": 3.27}}, "charge_e": 0.56, "volume_Å³": 14.1, "moment_μB": 0.0}, "jump_Å": 2.4, "neighbours_left_behind": 8, "other_atoms_that_moved_over_1_Å": ["Ta 2.4", "Ta 1.6", "Ta 1.2", "N 1.0"], "band": [[0.0, 0.0], [0.2, 0.16], [0.3, 0.12], [0.4, 0.73], [0.5, 0.98], [0.8, 1.28], [1.1, 1.59], [1.3, 1.86], [1.6, 1.46], [2.0, 1.05], [2.4, 0.89]], "other_bands'_tops_eV": ["3.39", "3.50"], "proposed_paths_that_gave_no_band": 2, "moved_with_spin": false, "rise_in_the_cell's_pressure_from_start_to_top_GPa": 0.37}}, {"cell": 1, "doubts": ["Some of these results are doubtful; see the notes after them."], "solution_energy_eV": {"PBEsol": 5.04, "RPBE": 5.34}, "barrier_eV": {"PBEsol": 0.82, "RPBE": 0.82}, "top_over_the_element_eV": {"PBEsol": 5.86, "RPBE": 6.16}, "end_over_start_eV": {"PBEsol": 0.57, "RPBE": 0.75}, "log10_of_the_hop's_rate_per_s": {"100 °C": {"r²SCAN": 2.5, "PBEsol": 1.9, "RPBE": 1.8, "spread": 0.7}, "400 °C": {"r²SCAN": 7.4, "PBEsol": 7.0, "RPBE": 7.0, "spread": 0.4}}, "in_r²SCAN": {"start's_distance_from_the_void_Å": 1.2, "at_the_start": {"neighbours": {"N": {"count": 2, "shortest_Å": 2.55, "mean_Å": 2.58}, "Ta": {"count": 16, "shortest_Å": 2.91, "mean_Å": 3.41}}, "charge_e": 0.56, "volume_Å³": 14.4, "moment_μB": 0.0, "atoms_near": "N -0.57 -2.49 0.06; N 0.38 -0.85 2.43; Ta 1.53 0.85 2.33; Ta 0.00 -2.22 -1.97; Ta -1.98 2.33 0.10; Ta 1.93 0.84 -2.23; Ta -2.53 -1.77 -0.35; Ta -1.45 0.40 2.77; Ta -0.67 -2.55 2.15; Ta -0.60 2.43 -2.31; Ta 3.31 0.72 0.40; Ta 1.73 2.97 -0.19; Ta 2.87 -1.74 -0.77; N 1.89 -1.33 -2.58"}, "host_atoms_displaced_over_1_Å_at_the_start": {"Ta": 3}, "rise_in_the_cell's_pressure_on_insertion_GPa": 3.43, "estimated_change_at_a_relaxed_volume_eV": {"solution_energy": -0.26, "barrier": -0.03}, "at_the_top": {"neighbours": {"N": {"count": 3, "shortest_Å": 2.32, "mean_Å": 2.57}, "Ta": {"count": 15, "shortest_Å": 2.49, "mean_Å": 3.41}}, "charge_e": 0.54, "volume_Å³": 13.9, "moment_μB": 0.0, "atoms_near": "N -1.75 -1.47 -0.39; Ta 0.21 2.29 0.95; N -0.23 0.90 2.38; Ta 2.07 -0.44 -1.64; N 0.42 0.06 -2.82; Ta -1.32 -1.27 -2.42; Ta -0.18 -3.06 -0.34; Ta -2.06 -1.71 1.69; Ta 2.58 2.08 -0.21; Ta 1.76 0.03 2.87; Ta -2.35 1.47 1.94; Ta -3.38 -0.20 -0.30"}, "moving_most_across_the_top": "the guest", "at_the_end": {"neighbours": {"N": {"count": 2, "shortest_Å": 2.41, "mean_Å": 2.42}, "Ta": {"count": 13, "shortest_Å": 2.72, "mean_Å": 3.21}}, "charge_e": 0.47, "volume_Å³": 13.3, "moment_μB": 0.0}, "jump_Å": 2.55, "neighbours_left_behind": 7, "other_atoms_that_moved_over_1_Å": ["Ta 1.6", "Ta 1.3"], "band": [[0.0, 0.0], [0.1, 0.07], [0.1, 0.24], [0.1, 0.11], [0.1, 0.35], [0.1, 0.37], [0.4, 0.57], [0.9, 0.8], [1.6], [2.4, 0.81], [2.5, 0.76]], "other_bands'_tops_eV": ["1.31"], "moved_with_spin": false, "rise_in_the_cell's_pressure_from_start_to_top_GPa": 0.2}, "notes_on_the_results": {"doubts": ["The end lies under 0.05 eV below the top, on the band or in the single points, so the guest may fall straight back."]}}, {"cell": 2, "solution_energy_eV": {"r²SCAN": 4.04, "PBEsol": 3.81, "RPBE": 4.41}, "barrier_eV": {"r²SCAN": 3.08, "PBEsol": 3.27, "RPBE": 2.67}, "top_over_the_element_eV": {"r²SCAN": 7.12, "PBEsol": 7.08, "RPBE": 7.08}, "end_over_start_eV": {"r²SCAN": 2.29, "PBEsol": 2.52, "RPBE": 1.92}, "log10_of_the_hop's_rate_per_s": {"100 °C": {"r²SCAN": -28.7, "PBEsol": -31.3, "RPBE": -23.2, "spread": 8.1}, "400 °C": {"r²SCAN": -9.9, "PBEsol": -11.4, "RPBE": -6.8, "spread": 4.6}}, "in_r²SCAN": {"start's_distance_from_the_void_Å": 0.6, "at_the_start": {"neighbours": {"N": {"count": 4, "shortest_Å": 2.41, "mean_Å": 2.55}, "Ta": {"count": 14, "shortest_Å": 2.54, "mean_Å": 3.25}}, "charge_e": 0.45, "volume_Å³": 12.5, "moment_μB": 0.0, "atoms_near": "N -1.91 -0.37 -1.43; Ta -0.15 2.38 -0.88; N -1.11 0.64 2.22; N 2.16 0.60 1.28; N 0.98 -0.51 -2.40; Ta -2.51 0.60 0.65; Ta 2.33 0.61 -1.16; Ta 2.00 -1.41 1.49; Ta 1.32 -2.32 -1.42; Ta -1.90 -2.34 -0.63; Ta -0.94 -1.57 2.65; Ta 0.78 0.71 3.11; N -2.74 -1.56 1.39; Ta 2.07 2.69 0.99; Ta -0.79 -1.37 -3.18"}, "host_atoms_displaced_over_1_Å_at_the_start": {}, "rise_in_the_cell's_pressure_on_insertion_GPa": 2.18, "estimated_change_at_a_relaxed_volume_eV": {"solution_energy": -0.11, "barrier": -0.4}, "at_the_top": {"neighbours": {"N": {"count": 3, "shortest_Å": 2.68, "mean_Å": 2.8}, "Ta": {"count": 16, "shortest_Å": 2.89, "mean_Å": 3.46}}, "charge_e": 0.59, "volume_Å³": 15.1, "moment_μB": 0.0, "atoms_near": "N -1.09 0.52 -2.39; N -1.53 -0.10 2.24; Ta -1.30 2.07 1.53; Ta 2.67 -0.95 -0.86; N 2.21 0.82 -1.87; Ta 0.75 -0.13 -2.94; Ta -2.81 0.73 -1.36; Ta 1.37 -2.63 1.39; Ta 0.34 -0.10 3.31; Ta -2.59 -2.14 -0.09; Ta -1.59 -1.64 -2.65; Ta -1.43 -2.18 2.36; Ta -1.04 2.84 -1.86; Ta 3.03 0.04 1.86; N 0.18 2.11 2.89"}, "moving_most_across_the_top": "Ta, 3.4 Å from the guest", "at_the_end": {"neighbours": {"N": {"count": 3, "shortest_Å": 2.61, "mean_Å": 2.75}, "Ta": {"count": 16, "shortest_Å": 2.88, "mean_Å": 3.47}}, "charge_e": 0.59, "volume_Å³": 15.1, "moment_μB": 0.0}, "jump_Å": 2.09, "neighbours_left_behind": 6, "other_atoms_that_moved_over_1_Å": ["Ta 2.9", "Ta 2.1", "Ta 1.8", "N 1.7", "N 1.3"], "band": [[0.0, 0.0], [0.2, 0.41], [0.4, 0.37], [0.6, 0.28], [0.9, 1.08], [1.2, 1.72], [1.6, 2.29], [1.9, 2.83], [2.0, 3.03], [2.0, 2.7], [2.1, 2.15]], "moved_with_spin": false, "rise_in_the_cell's_pressure_from_start_to_top_GPa": 2.58}}, {"cell": 2, "solution_energy_eV": {"r²SCAN": 5.8, "PBEsol": 5.61, "RPBE": 6.1}, "barrier_eV": {"r²SCAN": 1.24, "PBEsol": 1.03, "RPBE": 1.04}, "top_over_the_element_eV": {"r²SCAN": 7.04, "PBEsol": 6.65, "RPBE": 7.14}, "end_over_start_eV": {"r²SCAN": 0.97, "PBEsol": 0.9, "RPBE": 0.89}, "log10_of_the_hop's_rate_per_s": {"100 °C": {"r²SCAN": -3.9, "PBEsol": -1.1, "RPBE": -1.2, "spread": 2.8}, "400 °C": {"r²SCAN": 3.8, "PBEsol": 5.4, "RPBE": 5.3, "spread": 1.6}}, "in_r²SCAN": {"start's_distance_from_the_void_Å": 0.7, "at_the_start": {"neighbours": {"N": {"count": 1, "shortest_Å": 3.03, "mean_Å": 3.03}, "Ta": {"count": 15, "shortest_Å": 2.54, "mean_Å": 3.23}}, "charge_e": 0.33, "volume_Å³": 12.9, "moment_μB": 0.0, "atoms_near": "Ta 2.00 0.49 -1.49; Ta -0.48 -2.26 -1.07; Ta -2.38 -0.24 1.19; Ta 1.64 -1.63 1.51; Ta -2.31 1.81 -0.73; N 1.48 -1.75 -1.99; Ta 2.05 1.56 1.62; Ta 0.59 3.03 -0.34; Ta -0.96 2.40 1.74; Ta -0.50 1.47 -2.85; Ta 0.33 0.12 3.32"}, "host_atoms_displaced_over_1_Å_at_the_start": {}, "rise_in_the_cell's_pressure_on_insertion_GPa": 2.56, "estimated_change_at_a_relaxed_volume_eV": {"solution_energy": -0.15, "barrier": -0.04}, "at_the_top": {"neighbours": {"N": {"count": 1, "shortest_Å": 3.19, "mean_Å": 3.19}, "Ta": {"count": 14, "shortest_Å": 2.48, "mean_Å": 3.22}}, "charge_e": 0.31, "volume_Å³": 13.4, "moment_μB": 0.0, "atoms_near": "Ta 2.21 -0.17 -1.12; Ta -2.27 1.39 -0.38; Ta -2.17 -0.81 1.50; Ta -0.28 -2.75 -0.48; Ta -0.88 1.89 2.05; Ta 2.11 1.06 1.86; Ta -0.57 1.07 -2.78; Ta 1.74 -1.99 1.70; N 1.58 -2.24 -1.62; Ta 0.05 3.42 -0.21; Ta -2.47 -1.64 -1.78"}, "moving_most_across_the_top": "Ta, 3.4 Å from the guest", "at_the_end": {"neighbours": {"N": {"count": 1, "shortest_Å": 2.71, "mean_Å": 2.71}, "Ta": {"count": 16, "shortest_Å": 2.54, "mean_Å": 3.45}}, "charge_e": 0.35, "volume_Å³": 14.1, "moment_μB": 0.0}, "jump_Å": 1.94, "neighbours_left_behind": 6, "other_atoms_that_moved_over_1_Å": ["Ta 2.0", "Ta 1.5"], "band": [[0.0, 0.0], [0.2, 0.15], [0.3, 0.5], [0.5, 1.0], [0.5, 1.22], [0.7, 1.32], [1.1, 1.22], [1.6, 1.17], [1.8, 1.12], [1.9, 1.1]], "other_bands'_tops_eV": ["2.55 (unfinished)", "3.33 (unfinished)", "3.97 (unfinished)"], "moved_with_spin": false, "rise_in_the_cell's_pressure_from_start_to_top_GPa": 0.31}}, {"cell": 3, "took_the_site_of_a_host_atom": "Ta", "solution_energy_eV": {"r²SCAN": 4.95, "PBEsol": 4.96, "RPBE": 5.16}, "barrier_eV": {"r²SCAN": 1.6, "PBEsol": 1.5, "RPBE": 1.6}, "top_over_the_element_eV": {"r²SCAN": 6.54, "PBEsol": 6.46, "RPBE": 6.76}, "end_over_start_eV": {"r²SCAN": -0.61, "PBEsol": -0.58, "RPBE": -0.49}, "log10_of_the_hop's_rate_per_s": {"100 °C": {"r²SCAN": -8.7, "PBEsol": -7.4, "RPBE": -8.7, "spread": 1.3}, "400 °C": {"r²SCAN": 1.2, "PBEsol": 1.9, "RPBE": 1.2, "spread": 0.7}}, "in_r²SCAN": {"start's_distance_from_the_void_Å": 1.7, "at_the_start": {"neighbours": {"N": {"count": 2, "shortest_Å": 2.73, "mean_Å": 2.94}, "Ta": {"count": 15, "shortest_Å": 2.62, "mean_Å": 3.38}}, "charge_e": 0.49, "volume_Å³": 14.6, "moment_μB": 0.0, "atoms_near": "Ta 1.86 1.79 0.47; N 2.55 -0.25 0.97; Ta -1.69 0.48 -2.31; Ta -1.41 -2.17 1.35; Ta 2.84 -0.56 -1.06; N 0.34 3.08 -0.51; Ta 1.69 -2.38 1.20; Ta -1.55 2.73 0.41; Ta -3.23 0.42 0.05; Ta 0.38 -3.09 -1.43; Ta -1.95 0.33 2.84; Ta -0.04 2.05 2.93; Ta -2.59 -2.12 -1.31"}, "host_atoms_displaced_over_1_Å_at_the_start": {"N": 1, "Ta": 2}, "rise_in_the_cell's_pressure_on_insertion_GPa": 3.43, "estimated_change_at_a_relaxed_volume_eV": {"solution_energy": -0.26, "barrier": 0.02}, "at_the_top": {"neighbours": {"N": {"count": 3, "shortest_Å": 2.57, "mean_Å": 2.79}, "Ta": {"count": 15, "shortest_Å": 2.53, "mean_Å": 3.41}}, "charge_e": 0.45, "volume_Å³": 13.9, "moment_μB": 0.0, "atoms_near": "Ta 0.30 0.76 2.40; N -0.30 2.41 0.85; Ta 2.37 -1.05 0.04; Ta -2.27 -0.01 -1.27; N 1.80 -0.89 -2.02; Ta -0.11 -1.17 -2.69; N 1.94 -0.73 2.11; Ta -1.49 2.68 -1.09; Ta 1.95 1.09 -2.69; Ta 1.41 3.22 -0.16; Ta -0.07 -3.54 -0.31; Ta -2.23 2.22 1.68"}, "moving_most_across_the_top": "Ta, 2.5 Å from the guest", "at_the_end": {"neighbours": {"N": {"count": 3, "shortest_Å": 2.51, "mean_Å": 2.82}, "Ta": {"count": 14, "shortest_Å": 2.61, "mean_Å": 3.35}}, "charge_e": 0.47, "volume_Å³": 14.0, "moment_μB": 0.0}, "jump_Å": 2.43, "neighbours_left_behind": 9, "other_atoms_that_moved_over_1_Å": ["Ta 2.5"], "band": [[0.0, 0.0], [0.2, 0.11], [0.5, 0.45], [0.8, 0.89], [1.1, 1.36], [1.3, 1.57], [1.4, 1.05], [1.6, 0.18], [1.9, -0.35], [2.2, -0.45], [2.4, -0.51]], "other_bands'_tops_eV": ["1.57", "3.32 (unfinished)"], "moved_with_spin": false, "rise_in_the_cell's_pressure_from_start_to_top_GPa": -0.13}}, {"cell": 3, "no_barrier": "The search confirmed no path to another well. That sets no bound on its barrier.", "solution_energy_eV": {"r²SCAN": 3.48, "PBEsol": 3.52, "RPBE": 3.65}, "in_r²SCAN": {"start's_distance_from_the_void_Å": 1.4, "at_the_start": {"neighbours": {"N": {"count": 3, "shortest_Å": 2.52, "mean_Å": 2.88}, "Ta": {"count": 17, "shortest_Å": 3.06, "mean_Å": 3.51}}, "charge_e": 0.63, "volume_Å³": 15.6, "moment_μB": 0.0, "atoms_near": "N 1.57 1.77 0.85; N -1.73 -2.07 1.31; Ta -2.39 -1.75 -0.77; Ta -0.20 -1.84 -2.46; N 1.56 -2.70 0.09; Ta 2.02 -1.72 1.94; Ta 3.22 0.48 0.60; Ta -0.42 -1.37 2.99; Ta -0.01 3.05 1.42; Ta -1.79 0.65 -2.78; Ta 1.82 2.64 -1.11; Ta 1.55 0.98 2.95; Ta -0.20 -3.46 0.73"}, "host_atoms_displaced_over_1_Å_at_the_start": {"N": 1, "Ta": 3}, "rise_in_the_cell's_pressure_on_insertion_GPa": 4.12, "estimated_change_at_a_relaxed_volume_eV": {"solution_energy": -0.38}}}], "run_times": ["a search for paths on the learned potential PET-MAD-S 1.6 (101 atoms): 3,761 s on 16 vCPUs (AMD EPYC).", "r²SCAN relaxations and elastic bands in our DFT code, for a guest in a void, 11 runs (101 atoms): 18 to 86 s each on one H100.", "searches for saddles and their ends with a learned potential, and not DFT, 6 runs (101 atoms): 3 to 23 s each on one shared H100.", "searches for lower electronic states, and single points in r²SCAN, PBEsol and RPBE, in our DFT code, 7 runs (100 to 101 atoms): 57 to 164 s each on one H100.", "a search for paths on the learned potential PET-MAD-S 1.6 (101 atoms): 403 s on 4 vCPUs (AMD EPYC).", "r²SCAN relaxation of an element's crystal in our DFT code (1 atoms): 8 s on 8 vCPUs (AMD EPYC).", "PBEsol relaxation of an element's crystal in our DFT code (1 atoms): 7 s on 8 vCPUs (AMD EPYC).", "RPBE relaxation of an element's crystal in our DFT code (1 atoms): 8 s on 8 vCPUs (AMD EPYC).", "searches for lower electronic states, and single points in r²SCAN, PBEsol and RPBE, in our DFT code, 2 runs (100 atoms): 51 to 53 s each on one H200."]}